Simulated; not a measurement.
{"title": "N₂H₄(g) + C₂H₅* → N₂H₃* + C₂H₆(g), at a surface Ga atom on GaN(10-10)", "sort": "exchange with a surface group", "process": "epitaxy on GaN from the vapour, or its doping, pretreatment or contamination", "equation": "N₂H₄(g) + C₂H₅* → N₂H₃* + C₂H₆(g)", "surface": "GaN(10-10): the unreconstructed m-plane. It is clean but for the reacting site. The site is two bonded surface atoms (Ga and N), of which the first bears C₂H₅ and the second H. The step takes place at the first of those two atoms. In the equation, * marks a group on the surface.", "molecules": ["hydrazine"], "series": [{"series": "exchange with a surface group, as the reaction changes (crystal: GaN; face: (10-10); cover of the other sites: none; other atom's group: H; at a surface Ga atom)", "what_changes": "the reaction", "here": "N₂H₄(g) + C₂H₅* → N₂H₃* + C₂H₆(g)"}, {"series": "exchange with a surface group, as the face changes (reaction: N₂H₄(g) + C₂H₅* → N₂H₃* + C₂H₆(g); crystal: GaN; cover of the other sites: none; other atom's group: H; at a surface Ga atom)", "what_changes": "the face", "here": "(10-10)"}], "method": {"slab": "The slab has 6 atomic layers, and was built at the bulk's r²SCAN+rVV10 lattice constants. Its lowest two layers are held, as is the underside's ending of H. The top's reconstruction and cover were chosen, and weren't tested against others. For this record DFT relaxed all but the 48 held atoms of the slab's 120 (Ga₄₈C₂H₂₂N₄₈), in a periodic cell of 12.71 by 10.35 Å at 90° (1.32 nm²) that is 25 Å high.", "dft": "Plane-wave PAW DFT in our DFT code, with a cutoff of 510 eV (around which the plane waves fade out), a 2×2 mesh of k-points shifted from Γ by 0.5 and 0.5 of a step, Gaussian smearing of 0.02 eV and a dipole correction. Each gas is one molecule in a box, at the same cutoff. Structures were converged on r²SCAN+rVV10's own forces, to 0.03 eV/Å unless a doubt says otherwise, by our optimiser, in which a learned potential only chooses the next point. Each energy is then a single point with a search for lower electronic states, magnetic ones included. The values in HSE06-D3(BJ), rev-vdW-DF2, RPBE and ωB97M-V are such single points on r²SCAN+rVV10's structures, and not those methods' own minima or saddles. RPBE has no dispersion term, so can put a state that dispersion binds, as it does a large adsorbed molecule, far too high.", "search": "Paths were searched with the potential PET-MAD (PET-MAD-S 1.6, learned from r²SCAN without spin), with D3(BJ) added. From 1 choice of reacting atoms it relaxed 106 poses with the bonds half made, tried to climb from 12 of them to saddles, and drove the bonds from 10 other starts, and found 16 paths, repeats included. 2 of the lowest paths were then tried in DFT. The record gives one that runs downhill from the gas if there is one, and otherwise the lowest, preferring those without side reactions. Each saddle has a negative curvature in DFT, and was followed down on both sides. A lower path, or another reaction altogether, may exist. Any barrier between the gas and the path's start wasn't searched for in DFT.", "zero_point_terms": "They are harmonic, from the vibrations of 18 atoms at and around the reacting bonds, with all the others held. Each is for r²SCAN+rVV10's own states, and needn't suit a method whose value is between others.", "warnings": "The optimiser's points go through the program's interface for dynamics, which can warn of a trajectory's energy whenever the search jumps to an unrelated structure. A real change of electronic state at a given structure shows against its single point, and is then listed as a doubt."}, "known_errors": ["This sort of step hasn't been checked against measurements. Where 17 of our saddles' energies from the gas were set against experiments, mostly for small molecules on silicon and metals, r²SCAN+rVV10 was off by 0.38 eV on average (70% of their mean size), and too low in 16. On the same structures the error was 0.30 eV (55%) in rev-vdW-DF2, 0.28 eV (51%) in RPBE.", "In 94 random steps of this kind, a second search with two to four times the tries found a path more than 0.1 eV lower, or one with no barrier, in 6, where barriers averaged 1.0 eV. Six slower ones hadn't ended, and neither search can find a mechanism that wasn't among its routes.", "On our structures, mostly of non-metals, VASP's single points repeated 133 of r²SCAN+rVV10's barriers to 0.008 eV on average (1% of their mean size), and 159 reaction energies to 0.012 eV (1%). A finer k-mesh moved such values by under 0.01 eV on average (under 1%), and by 0.17 eV at most.", "Energies are electronic ones, extrapolated to no smearing, with no zero-point, thermal or entropy terms and no spin–orbit coupling. They hold for this slab and coverage, and the slab's size wasn't varied for this case."], "reacting_bonds": {"site_and_mechanism": "the molecule's H atom bonds to the surface group's C atom, and the rest of the molecule stays on the surface", "bonds_to_form": ["H123–C114"], "bonds_to_break": ["N122–H123", "Ga2–C114"], "pairs_that_the_search_drew_together": ["N122–Ga2"]}, "outcome": "One saddle was found on the path.", "values": [{"quantity": "barrier", "definition": "The energy of the saddle less that of the adsorbed complex. The path itself starts 0.07 eV above the latter, and no barrier between those two was calculated.", "eV": {"r²SCAN+rVV10": 2.04, "HSE06-D3(BJ)": 2.06, "rev-vdW-DF2": 1.97, "RPBE": 1.82, "ωB97M-V": 2.21}, "agreement": "The slab's 4 methods with dispersion span 0.24 eV, or 12% of r²SCAN+rVV10's value.", "zero_point_term_to_add_eV": {"r²SCAN+rVV10": -0.13}}, {"quantity": "saddle's energy from the gas", "definition": "The energy of the saddle less that of the reactants apart. It's negative where the saddle lies below the gas's level.", "eV": {"r²SCAN+rVV10": -0.13, "HSE06-D3(BJ)": -0.05, "rev-vdW-DF2": -0.03, "RPBE": 0.61, "ωB97M-V": 0.09}, "agreement": "The slab's 4 methods with dispersion disagree on the sign, and span 0.22 eV, or 169% of r²SCAN+rVV10's value. RPBE, without dispersion, has the opposite sign to r²SCAN+rVV10.", "zero_point_term_to_add_eV": {"r²SCAN+rVV10": -0.06}}, {"quantity": "reverse barrier", "definition": "The energy of the saddle less that of the path's end.", "eV": {"r²SCAN+rVV10": 0.82, "HSE06-D3(BJ)": 0.8, "rev-vdW-DF2": 0.85, "RPBE": 0.93, "ωB97M-V": 0.96}, "agreement": "The slab's 4 methods with dispersion span 0.16 eV, or 20% of r²SCAN+rVV10's value.", "zero_point_term_to_add_eV": {"r²SCAN+rVV10": -0.1}}, {"quantity": "adsorption energy", "definition": "The energy of the adsorbed complex less that of the reactants apart. It's negative where the gas binds, before it reacts. Only places near the reacting sites were searched.", "eV": {"r²SCAN+rVV10": -2.17, "HSE06-D3(BJ)": -2.11, "rev-vdW-DF2": -1.99, "RPBE": -1.21, "ωB97M-V": -2.11}, "agreement": "The slab's 4 methods with dispersion agree on the sign, and span 0.18 eV, or 8% of r²SCAN+rVV10's value. RPBE, without dispersion, has the same sign as r²SCAN+rVV10.", "zero_point_term_to_add_eV": {"r²SCAN+rVV10": 0.08}}, {"quantity": "reaction energy", "definition": "The energy of the products apart less that of the reactants apart. It's negative where the step releases energy. The surface after was relaxed from this path's end, and may not be in its lowest form.", "eV": {"r²SCAN+rVV10": -0.54, "HSE06-D3(BJ)": -0.41, "rev-vdW-DF2": -0.56, "RPBE": -0.54, "ωB97M-V": -0.41}, "agreement": "The slab's 4 methods with dispersion agree on the sign, and span 0.15 eV, or 28% of r²SCAN+rVV10's value. RPBE, without dispersion, has the same sign as r²SCAN+rVV10.", "zero_point_term_to_add_eV": {"r²SCAN+rVV10": 0.01}}, {"quantity": "reaction energy to the lowest product found", "definition": "The same equation's energy, to the lowest product of a separate search over sites and conformers, which a learned potential proposed and DFT relaxed. No path to that product was calculated. This case's series take this value. In it Ga2 is bonded to N23, N122, N22 and N6; N122 is bonded to H124, N121 and Ga2. It's also held by Ga3–N121.", "eV": {"r²SCAN+rVV10": -1.41, "HSE06-D3(BJ)": -1.29, "rev-vdW-DF2": -1.31, "RPBE": -1.21, "ωB97M-V": -1.33}, "agreement": "The slab's 4 methods with dispersion agree on the sign, and span 0.12 eV, or 9% of r²SCAN+rVV10's value. RPBE, without dispersion, has the same sign as r²SCAN+rVV10."}, {"quantity": "reaction energy before anything leaves", "definition": "The energy of the path's end less that of the reactants apart.", "eV": {"r²SCAN+rVV10": -0.96, "HSE06-D3(BJ)": -0.85, "rev-vdW-DF2": -0.88, "RPBE": -0.32, "ωB97M-V": -0.86}, "agreement": "The slab's 4 methods with dispersion agree on the sign, and span 0.11 eV, or 11% of r²SCAN+rVV10's value. RPBE, without dispersion, has the same sign as r²SCAN+rVV10.", "zero_point_term_to_add_eV": {"r²SCAN+rVV10": 0.04}}, {"quantity": "desorption energy of what leaves", "definition": "The energy of the products apart less that of the path's end. It includes the surface's relaxation afterwards, and no barrier to it was searched for.", "eV": {"r²SCAN+rVV10": 0.42, "HSE06-D3(BJ)": 0.44, "rev-vdW-DF2": 0.31, "RPBE": -0.22, "ωB97M-V": 0.45}, "agreement": "The slab's 4 methods with dispersion agree on the sign, and span 0.14 eV, or 33% of r²SCAN+rVV10's value. RPBE, without dispersion, has the opposite sign to r²SCAN+rVV10.", "zero_point_term_to_add_eV": {"r²SCAN+rVV10": -0.03}}], "rate_constants": {"about": "log₁₀ of rates in s⁻¹ over one saddle at one site, by harmonic transition-state theory. Each takes its method's energies, and r²SCAN+rVV10's quantum vibrations of the atoms that the zero-point terms cover, with those under 50 cm⁻¹ raised to that. The spread is that of the methods with dispersion. It isn't the whole error, since tunnelling, other paths, anharmonic motion and the other atoms' entropy are left out. None is given where a barrier is too low for the theory, or from a molecule that the method binds by under 3kT. They haven't been checked against measurements, and aren't rates of growth or etching.", "tables": [{"of": "From the gas over the saddle. It's for a free site and an ideal gas at 1 Torr, and holds while adsorbed molecules mostly desorb again. None is given where they would mostly fill the site.", "rates": [{"celsius": 700, "log10_per_second": {"r²SCAN+rVV10": 2.1, "HSE06-D3(BJ)": 1.7, "rev-vdW-DF2": 1.6, "RPBE": -1.7, "ωB97M-V": 1.0}, "spread_in_decades": 1.1}, {"celsius": 900, "log10_per_second": {"r²SCAN+rVV10": 2.1, "HSE06-D3(BJ)": 1.7, "rev-vdW-DF2": 1.6, "RPBE": -1.1, "ωB97M-V": 1.1}, "spread_in_decades": 1.0}, {"celsius": 1100, "log10_per_second": {"r²SCAN+rVV10": 2.1, "HSE06-D3(BJ)": 1.8, "rev-vdW-DF2": 1.7, "RPBE": -0.7, "ωB97M-V": 1.2}, "spread_in_decades": 0.9}]}, {"of": "From the adsorbed complex over the saddle. The molecule can desorb instead, so this doesn't rank gases by how readily they react.", "rates": [{"celsius": 700, "log10_per_second": {"r²SCAN+rVV10": 3.6, "HSE06-D3(BJ)": 3.5, "rev-vdW-DF2": 3.9, "RPBE": 4.7, "ωB97M-V": 2.7}, "spread_in_decades": 1.2}, {"celsius": 900, "log10_per_second": {"r²SCAN+rVV10": 5.3, "HSE06-D3(BJ)": 5.2, "rev-vdW-DF2": 5.6, "RPBE": 6.2, "ωB97M-V": 4.6}, "spread_in_decades": 1.0}, {"celsius": 1100, "log10_per_second": {"r²SCAN+rVV10": 6.6, "HSE06-D3(BJ)": 6.5, "rev-vdW-DF2": 6.8, "RPBE": 7.3, "ωB97M-V": 5.9}, "spread_in_decades": 0.9}]}, {"of": "Backwards from the path's end over the saddle. The molecule can desorb instead, so this doesn't rank gases by how readily they react.", "rates": [{"celsius": 700, "log10_per_second": {"r²SCAN+rVV10": 8.3, "HSE06-D3(BJ)": 8.4, "rev-vdW-DF2": 8.1, "RPBE": null, "ωB97M-V": 7.6}, "spread_in_decades": 0.8}, {"celsius": 900, "log10_per_second": {"r²SCAN+rVV10": 8.9, "HSE06-D3(BJ)": 9.0, "rev-vdW-DF2": null, "RPBE": null, "ωB97M-V": 8.3}}, {"celsius": 1100, "log10_per_second": {"r²SCAN+rVV10": 9.4, "HSE06-D3(BJ)": 9.5, "rev-vdW-DF2": null, "RPBE": null, "ωB97M-V": 8.9}}]}]}, "states": {"about": "All of these are r²SCAN+rVV10's, unless a key names another method. An atom's number is its place in the cell, and a bonded neighbour is any atom within about 1.3 times the sum of the covalent radii, which at a saddle can be a mere contact. Energies count from the surface before the step, with any arriving gas far away. An imaginary wavenumber is from DFT's curvature along a direction that the optimiser's model gave, so its size is a lower limit. Stiff vibrations are the harmonic ones above 1300 cm⁻¹, of the atoms around the reacting bonds alone. A slab's gap and edges are those of the whole thin slab at its k-points, surface states and underside included, so they aren't the material's own. Those points omit Γ, so they can overstate even the slab's gap, and serve only to compare states. Where a molecule has no bound empty level, its LUMO is a state of its box. The dipole is the whole cell's, and is positive where its positive end is on top.", "in_order": [{"state": "the surface before the step", "is": "a minimum", "lengths_Å": {"Ga2–C114": 1.97}, "bonded_neighbours_Å": {"Ga2": "C114 1.97, N23 1.97, N22 1.98, N6 1.99", "C114": "H119 1.09, H120 1.10, C115 1.53, Ga2 1.97"}, "bader_charges_e": {"Ga2": 1.55, "C114": -0.35}, "gap_eV": {"r²SCAN+rVV10": 2.7, "HSE06-D3(BJ)": 3.53}, "band_edges_from_the_vacuum_eV": {"r²SCAN+rVV10": {"highest_filled": -5.71, "lowest_empty": -3.01}, "HSE06-D3(BJ)": {"highest_filled": -6.15, "lowest_empty": -2.62}}, "dipole_e_Å": 0.29}, {"state": "the arriving gas", "is": "a molecule of N₂H₄", "lengths_Å": {"N122–H123": 1.01}, "stiff_vibrations_per_cm": [1306, 1338, 1673, 1688, 3439, 3452, 3548, 3554], "bonded_neighbours_Å": {"N122": "H123 1.01, H124 1.02, N121 1.43", "H123": "N122 1.01"}, "bader_charges_e": {"N122": -0.69, "H123": 0.35}, "homo_lumo_gap_eV": {"r²SCAN+rVV10": 5.76, "HSE06-D3(BJ)": 6.3}}, {"state": "the adsorbed complex", "is": "a minimum off the path, the lowest that was found with the gas whole, which may lie at another site", "energy_eV": -2.17, "lengths_Å": {"N122–H123": 1.05, "N122–Ga3": 2.17, "N121–Ga4": 2.19}, "bonded_neighbours_Å": {"Ga3": "N7 1.85, N23 1.93, N24 1.93, N122 2.17", "Ga4": "N8 1.84, N24 1.92, N21 1.94, N121 2.19", "N121": "H125 1.01, H126 1.05, N122 1.47, Ga4 2.19", "N122": "H124 1.01, H123 1.05, N121 1.47, Ga3 2.17", "H123": "N122 1.05"}, "bader_charges_e": {"Ga3": 1.63, "Ga4": 1.63, "N121": -0.81, "N122": -0.81, "H123": 0.48, "sum over the atoms from the gas": 0.13}, "gap_eV": {"r²SCAN+rVV10": 2.58, "HSE06-D3(BJ)": 3.41}, "dipole_e_Å": 0.97, "other_bonds_since_the_reactants": "Ga3–N122 and Ga4–N121 formed"}, {"state": "the path's start", "is": "a minimum", "energy_eV": -2.11, "lengths_Å": {"H123–C114": 3.83, "N122–H123": 1.05, "Ga2–C114": 1.98, "N122–Ga2": 4.34}, "other_bonds_since_the_reactants": "Ga3–N122 and Ga4–N121 formed"}, {"state": "the saddle", "is": "a saddle", "energy_eV": -0.13, "lengths_Å": {"H123–C114": 1.24, "N122–H123": 1.64, "Ga2–C114": 2.25, "N122–Ga2": 3.3}, "angles_deg": {"N122–H123–C114": 155, "Ga2–C114–H123": 66}, "imaginary_wavenumber_per_cm": 536, "bonded_neighbours_Å": {"Ga2": "N23 1.89, N22 1.93, N6 1.93, C114 2.25", "C114": "H120 1.10, H119 1.10, H123 1.24, C115 1.52, Ga2 2.25", "N122": "H124 1.02, N121 1.45, Ga3 1.92", "H123": "C114 1.24"}, "bader_charges_e": {"Ga2": 1.66, "C114": -0.35, "N122": -0.89, "H123": 0.26}, "gap_eV": {"r²SCAN+rVV10": 1.96, "HSE06-D3(BJ)": 2.92}, "dipole_e_Å": 0.45, "other_bonds_since_the_reactants": "Ga3–N122 formed"}, {"state": "the path's end", "is": "a minimum", "energy_eV": -0.96, "lengths_Å": {"H123–C114": 1.1, "N122–H123": 4.72, "Ga2–C114": 4.25, "N122–Ga2": 2.05}, "bonded_neighbours_Å": {"Ga2": "N23 1.91, N6 1.95, N22 1.97, N122 2.05", "C114": "H120 1.09, H119 1.10, H123 1.10, C115 1.52", "N122": "H124 1.02, N121 1.47, Ga2 2.05, Ga3 2.16", "H123": "C114 1.10"}, "bader_charges_e": {"Ga2": 1.66, "C114": -0.01, "N122": -0.9, "H123": -0.02}, "gap_eV": {"r²SCAN+rVV10": 2.49, "HSE06-D3(BJ)": 3.36}, "dipole_e_Å": 0.48, "other_bonds_since_the_reactants": "Ga3–N122 formed"}, {"state": "the surface after the step", "is": "a minimum", "lengths_Å": {"N122–Ga2": 2.05}, "stiff_vibrations_per_cm": [1350, 1393, 1715, 3388, 3441, 3451, 3457], "bonded_neighbours_Å": {"Ga2": "N23 1.91, N6 1.95, N22 1.97, N122 2.05", "N122": "H124 1.02, N121 1.47, Ga2 2.05, Ga3 2.16"}, "bader_charges_e": {"Ga2": 1.66, "N122": -0.9}, "gap_eV": {"r²SCAN+rVV10": 2.46, "HSE06-D3(BJ)": 3.32}, "band_edges_from_the_vacuum_eV": {"r²SCAN+rVV10": {"highest_filled": -5.58, "lowest_empty": -3.12}, "HSE06-D3(BJ)": {"highest_filled": -6.05, "lowest_empty": -2.73}}, "dipole_e_Å": 0.26, "other_bonds_since_the_reactants": "Ga3–N122 formed"}, {"state": "the leaving gas", "is": "a molecule of C₂H₆", "lengths_Å": {"H123–C114": 1.09}, "bonded_neighbours_Å": {"C114": "H123 1.09, H119 1.09, H120 1.09, C115 1.52", "H123": "C114 1.09"}, "bader_charges_e": {"C114": 0.06, "H123": -0.02}, "homo_lumo_gap_eV": {"r²SCAN+rVV10": 8.37, "HSE06-D3(BJ)": 8.78}}]}, "structures": {"about": "Positions in Å of the reacting groups and the atoms that hold them, with the vacuum along +z. The slab is periodic in its plane, so two bonded atoms may be printed a cell apart. The minima and saddles are r²SCAN+rVV10's.", "the path's start": "Ga2 4.79 2.53 14.04; Ga3 7.99 2.66 13.77; Ga4 11.04 2.67 13.79; N6 4.77 4.50 13.86; N22 3.20 1.93 13.01; N23 6.37 1.94 13.02; C114 4.92 2.02 15.95; C115 5.39 3.15 16.86; H116 6.31 3.62 16.50; H117 4.64 3.95 16.92; H118 5.56 2.81 17.89; H119 3.96 1.62 16.29; H120 5.60 1.16 15.99; N121 10.24 1.61 15.52; N122 8.76 1.62 15.51; H123 8.43 0.65 15.28; H124 8.43 1.90 16.42; H125 10.56 1.86 16.45; H126 10.56 0.64 15.28", "the saddle": "Ga2 4.80 2.55 13.85; Ga3 7.92 2.66 13.96; Ga4 11.09 2.72 13.65; N6 4.78 4.48 13.87; N22 3.19 1.93 13.00; N23 6.36 1.93 12.97; C114 4.67 1.96 16.02; C115 4.20 3.10 16.92; H116 5.05 3.66 17.31; H117 3.54 3.80 16.40; H118 3.64 2.72 17.78; H119 3.83 1.46 15.51; H120 5.06 1.11 16.59; N121 7.87 1.00 16.42; N122 7.46 2.23 15.77; H123 5.83 2.20 15.64; H124 7.83 2.99 16.33; H125 7.11 0.70 17.02; H126 7.94 0.29 15.68", "the path's end": "Ga2 4.93 2.54 13.90; Ga3 7.78 2.65 13.89; Ga4 11.09 2.71 13.66; N6 4.78 4.49 13.86; N22 3.24 1.94 13.09; N23 6.35 1.89 12.80; C114 1.54 1.99 16.40; C115 2.87 2.62 16.82; H116 3.66 1.87 16.92; H117 3.19 3.37 16.09; H118 2.77 3.14 17.78; H119 0.78 2.76 16.21; H120 1.14 1.33 17.17; N121 6.17 1.02 16.17; N122 6.28 2.26 15.41; H123 1.65 1.32 15.53; H124 6.27 3.01 16.10; H125 5.59 0.38 15.62; H126 7.09 0.58 16.14"}, "run_times": ["relaxations with the learned potential PET-MAD and D3(BJ) (120 atoms): 71 s on 8 vCPUs (AMD EPYC).", "search for the step's paths with the learned potential PET-MAD and D3(BJ), 2 runs (126 atoms): 2,851 to 4,314 s each on 16 vCPUs (AMD EPYC).", "r²SCAN+rVV10 relaxation in our DFT code, with the learned potential PET-MAD choosing the steps, 7 runs (118 to 126 atoms): 61 to 249 s each on 16 vCPUs (AMD EPYC, Intel Xeon).", "r²SCAN+rVV10 single point in our DFT code, with a search for lower electronic states, 10 runs (118 to 126 atoms): 108 to 437 s each on 16 vCPUs (AMD EPYC, AMD EPYC 9755, Intel Xeon).", "r²SCAN+rVV10 relaxation of a molecule in our DFT code, with the learned potential PET-MAD choosing the steps, 2 runs (6 to 8 atoms): 17 to 24 s each on 8 vCPUs (AMD EPYC, Intel Xeon).", "r²SCAN+rVV10 single point of a molecule in our DFT code, with a search for lower electronic states, 2 runs (6 to 8 atoms): 16 to 30 s each on 8 vCPUs (AMD EPYC, Intel Xeon).", "r²SCAN+rVV10 search for saddles and their ends in our DFT code, with the learned potential PET-MAD choosing the steps (126 atoms): 4,117 s on 16 vCPUs (Intel Xeon).", "search for the lowest product with the learned potential PET-MAD and D3(BJ), 2 runs (126 atoms): 281 to 406 s each on 16 vCPUs (AMD EPYC, Intel Xeon).", "rev-vdW-DF2 single point in our DFT code, with a search for lower electronic states, 2 runs (118 to 120 atoms): 103 to 133 s each on 16 vCPUs (AMD EPYC, Intel Xeon).", "RPBE single point in our DFT code, with a search for lower electronic states, 2 runs (118 to 120 atoms): 112 to 238 s each on 16 vCPUs (Intel Xeon).", "HSE06-D3(BJ) single point in our DFT code, with a search for lower electronic states (118 atoms): 24 s on one H100.", "ωB97M-V single point in our DFT code, with a search for lower electronic states (118 atoms): 67 s on one H100.", "rev-vdW-DF2 single point of a molecule in our DFT code, with a search for lower electronic states, 2 runs (6 to 8 atoms): 9 to 27 s each on 8 vCPUs (AMD EPYC, Intel Xeon).", "RPBE single point of a molecule in our DFT code, with a search for lower electronic states, 2 runs (6 to 8 atoms): 6 to 14 s each on 8 vCPUs (AMD EPYC, Intel Xeon).", "HSE06-D3(BJ) single point of a molecule in our DFT code, with a search for lower electronic states, 2 runs (6 to 8 atoms): 14 to 31 s each on 8 vCPUs (AMD EPYC, Intel Xeon).", "ωB97M-V single point of a molecule in our DFT code, with a search for lower electronic states, 2 runs (6 to 8 atoms): 33 to 36 s each on 8 vCPUs (AMD EPYC).", "HSE06-D3(BJ) single point in our DFT code, with a search for lower electronic states (120 atoms): 1,010 s on 16 vCPUs (Intel Xeon).", "ωB97M-V single point in our DFT code, with a search for lower electronic states (120 atoms): 4,113 s on 16 vCPUs (Intel Xeon).", "rev-vdW-DF2 single points on 4 structures in our DFT code, with a search for lower electronic states (126 atoms): 569 s on 16 vCPUs (Intel Xeon 6975P-C).", "RPBE single points on 4 structures in our DFT code, with a search for lower electronic states (126 atoms): 330 s on 16 vCPUs (AMD EPYC).", "HSE06-D3(BJ) single points on 4 structures in our DFT code, with a search for lower electronic states (126 atoms): 104 s on one H100.", "ωB97M-V single points on 4 structures in our DFT code, with a search for lower electronic states (126 atoms): 256 s on one H100.", "r²SCAN+rVV10 force constants by finite differences in our DFT code, 5 runs (118 to 126 atoms): 959 to 3,525 s each on 16 vCPUs (AMD EPYC, Intel Xeon).", "r²SCAN+rVV10 force constants by finite differences in our DFT code, 2 runs (6 to 8 atoms): 58 to 194 s each on 8 vCPUs (AMD EPYC, Intel Xeon)."]}